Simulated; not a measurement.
{"formula": "Cu3NbS4", "space_group": "P-43m", "property": "relaxed structure and ground state", "method": {"name": "PBE", "program": "VASP 6.6.1", "in_general": "The crystal is relaxed with density functional theory in VASP, a plane-wave PAW code, using PBE, a GGA functional, with spin. DFT starts from a learned potential's guess (PET-MAD or PET-OMat) where that lies near the starting structure, and from the starting structure too where the guess goes far. A few collinear magnetic orders are tried wherever a moment survives, and the relaxation keeps the starting symmetry unless such an order lowers it. All this is at 0 K, for perfectly ordered crystals, without zero-point energy, spin–orbit coupling, a Hubbard U or long-range dispersion forces. VASP gives the energies, forces and stresses, and our own optimiser moves the atoms and the cell, with the stress corrected for the finite cutoff."}, "values": {"volume_Å3_per_atom": 21.29, "density_g_per_cm3": 4.02, "formation_energy_eV_per_atom": -0.62, "band_gap_eV": 1.66, "least_direct_gap_eV": 2.06, "magnetic_order": "none"}, "structure": {"cell": {"a": 5.543}, "sites": [["Cu", "3c", 0, 0.5, 0.5], ["Nb", "1b", 0.5, 0.5, 0.5], ["S", "4e", 0.2584, 0.2584, 0.2584]], "relaxed_in": "PBE", "starting_structure": "a measured one from the Crystallography Open Database", "before_relaxation": {"space_group": "P-43m", "cell": {"a": 5.5}, "sites": [["Cu", "3c", 0, 0.5, 0.5], ["Nb", "1b", 0.5, 0.5, 0.5], ["S", "4e", 0.2574, 0.2574, 0.2574]]}}, "measured": ["Measured at 294 K: a = 5.500 Å (Kars et al., Acta Crystallographica E, 2005; COD 2206580). The relaxed volume is 2.4% larger. In the measured cell, the relaxed fractional coordinates put every atom within 0.01 Å of its measured place."], "notes_on_the_results": {"notes": ["Relaxed Cu₃NbS₄: space group P-43m, 8 atoms in the primitive cell, 21.29 Å³ per atom, 4.02 g/cm³", "Neighbours: Cu has 4 S at 2.37 Å and 2 Nb at 2.77 Å [CuS₄ tetrahedron]. Nb has 4 S at 2.32 Å and 6 Cu at 2.77 Å [NbS₄ tetrahedron]. S has 1 Nb at 2.32 Å and 3 Cu at 2.37 Å. The shortest Cu–Cu distance is 3.92 Å.", "Formation energy: −0.620 eV per atom, from fcc Cu (space group Fm-3m), bcc Nb (space group Im-3m) and orthorhombic S₈ (space group Fddd).", "Magnetism: no moments survive from a start with parallel spins.", "Band gap (PBE): 1.66 eV, indirect, from R to X. The least direct gap is 2.06 eV, at a point near k = (0.5, 0.5, 0.3). Here k is in the reciprocal axes of the conventional cell."]}, "run_times": {"this_calculation": ["VASP, PBE single point, 2 runs (8 atoms): 40 s (108 k-points) and 50 s (32 k-points, spin-polarised, light settings) on 16 vCPUs (AMD EPYC).", "The learned potential PET-OMat, finite-difference Hessian to precondition DFT's relaxation (8 atoms): 9 s on 4 vCPUs (AMD EPYC).", "VASP, PBE relaxation (8 atoms, 32 k-points, 2 steps): 23 s on 16 vCPUs (AMD EPYC).", "VASP, PBE single point with band energies (8 atoms, 54 k-points, bands at 71 k-points): 59 s on 16 vCPUs (AMD EPYC).", "Together these used 46 vCPU-minutes."]}}